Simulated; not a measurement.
{"formula": "PtO2", "space_group": "P-3m1", "property": "lattice thermal conductivity", "of": {"temperature_K": 600}, "method": {"name": "the phonons' Boltzmann equation with three-phonon, four-phonon and isotope scattering, and wave-like tunnelling between branches, on forces from r²SCAN+rVV10", "program": "Our DFT code, phono3py 4.13 and FourPhonon 1.3, with our own scripts for the force constants", "known_error": "In our test of r²SCAN+rVV10 near 300 K on 14 crystals of layers or chains, and none of molecules, it was typically a factor of 1.4 from the measured value, and mostly too high."}, "notes": ["The conductivity is a mean over directions, for the perfect lattice as it is at 0 K, whether or not that survives to this temperature.", "The force constants were fitted to the forces in 96 randomly displaced supercells, with Born charges found by perturbation theory in our DFT code with r²SCAN.", "Across weak bonds the value is the least sure: in three layered crystals, other random supercells moved it by 11 to 24%, and the ratio of the best direction to the worst by up to 37%.", "The strongest bonds set the cubic forces' share, which says little of a loosely held atom.", "The carriers' medians are weighted by the heat that each mode carries, and that of the free path needn't be the product of the other two. These medians follow whichever modes still carry the heat, so more scattering can raise them.", "The carriers' speed along a direction is only its part that way, and the figures that name no direction are of the mean.", "Branches are counted from the lowest at each wavevector.", "The phonons' mesh has 5,415 wavevectors, and a listed mode's share of the heat is that of all its equivalent wavevectors together. The modes nearest Γ also stand for the longer waves that the mesh misses, so their shares, and those of the lowest frequencies, depend on the mesh.", "The grains' walls are taken to scatter every phonon. The values by axis within one grain include tunnelling.", "Wavevectors q are in the reciprocal axes of the conventional cell.", "The values leave out spin–orbit coupling.", "The remaining notes are on the crystal's structure and ground state.", "A real form can lie above another if it is made at high pressure or temperature. DFT can also misrank two forms, as r²SCAN puts rutile above anatase, and hcp Co above bcc.", "In our tests on compounds of Rh, Ir, Pd, Pt or Au with oxygen or a halogen, the gap in r²SCAN+rVV10 was typically 30 to 50% narrower than HSE06's, which may itself be too wide."], "structure": {"cell": {"a": 3.122, "c": 4.024}, "sites": [["Pt", "1a", 0, 0, 0], ["O", "2d", "1/3", "2/3", 0.2308]], "relaxed_in": "r²SCAN+rVV10", "starting_structure": "a calculated one from the Materials Project"}, "values": {"conductivity_W_per_m_K": 120, "conductivity_by_axis_W_per_m_K": {"a": 180, "b": 180, "c": 3.2}, "isotopically_pure_conductivity_W_per_m_K": 120, "conductivity_in_100_nm_grains_W_per_m_K": 52, "conductivity_by_axis_within_one_100_nm_grain_W_per_m_K": {"a": 77, "b": 77, "c": 1.8}, "frequency_below_which_heat_is_carried_in_100_nm_grains_cm-1": {"50%": 146, "90%": 241}, "percent_of_heat_by_the_lowest_three_branches_in_100_nm_grains": 95, "lattice_thermal_diffusivity_mm2_per_s": 36, "isochoric_heat_capacity_MJ_per_m3_K": 3.3, "heat_carriers": {"median_free_path_nm": 140, "median_speed_km_per_s": 4.0, "median_lifetime_ps": 27, "percent_of_heat_capacity_that_carries_half_the_heat": 5.4}, "heat_carriers_along_the_best_direction": {"median_speed_km_per_s": 3.5, "median_lifetime_ps": 27, "percent_of_heat_capacity_that_carries_half_the_heat": 3.3}, "heat_carriers_along_the_worst_direction": {"median_speed_km_per_s": 0.87, "median_lifetime_ps": 27, "percent_of_heat_capacity_that_carries_half_the_heat": 0.65}, "frequency_below_which_heat_is_carried_cm-1": {"50%": 143, "90%": 217}, "percent_of_heat_by_frequency_cm-1": {"0 to 25": 2, "25 to 50": 7, "50 to 75": 6, "75 to 100": 9, "100 to 125": 14, "125 to 150": 16, "150 to 175": 15, "175 to 200": 15, "200 to 225": 7, "225 to 250": 4, "over 250": 4}, "percent_of_heat_by_branch": {"1": 15, "2": 40, "3": 43, "4": 1, "5": 1, "6": 1, "7 to 9": 1}, "modes_that_carry_the_most_heat": [{"branch": 3, "at": "q = (1/19, 0, 0)", "equivalent_wavevectors": 6, "frequency_cm-1": 40, "speed_km_per_s": 6.2, "lifetime_ps": 140, "percent_of_heat": 1.5}, {"branch": 3, "at": "q = (1/19, 0, 1/15)", "equivalent_wavevectors": 6, "frequency_cm-1": 40, "speed_km_per_s": 6.0, "lifetime_ps": 170, "percent_of_heat": 1.4}, {"branch": 2, "at": "q = (0, 1/19, 1/15)", "equivalent_wavevectors": 6, "frequency_cm-1": 24, "speed_km_per_s": 3.6, "lifetime_ps": 260, "percent_of_heat": 0.8}, {"branch": 2, "at": "q = (1/19, 0, 0)", "equivalent_wavevectors": 6, "frequency_cm-1": 25, "speed_km_per_s": 3.9, "lifetime_ps": 180, "percent_of_heat": 0.7}, {"branch": 3, "at": "q = (1/19, 1/19, 1/15)", "equivalent_wavevectors": 12, "frequency_cm-1": 70, "speed_km_per_s": 6.1, "lifetime_ps": 44, "percent_of_heat": 0.6}, {"branch": 3, "at": "q = (0, 1/19, 1/15)", "equivalent_wavevectors": 6, "frequency_cm-1": 43, "speed_km_per_s": 6.0, "lifetime_ps": 70, "percent_of_heat": 0.6}, {"branch": 3, "at": "q = (4/19, 1/19, 2/15)", "equivalent_wavevectors": 12, "frequency_cm-1": 180, "speed_km_per_s": 5.7, "lifetime_ps": 45, "percent_of_heat": 0.5}, {"branch": 3, "at": "q = (4/19, 1/19, 1/15)", "equivalent_wavevectors": 12, "frequency_cm-1": 181, "speed_km_per_s": 5.7, "lifetime_ps": 44, "percent_of_heat": 0.5}], "heat_capacity_weighted_anharmonic_linewidth_percent_of_frequency": 0.45, "cubic_forces_at_classical_thermal_displacements_percent_of_harmonic": 15, "four_phonon_percent_of_heat_carrying_phonons_scattering": 10, "tunnelling_percent_of_conductivity": 0}, "ground_state": {"method": "r²SCAN+rVV10", "program": "our DFT code", "energy_above_hull_meV_per_atom": 69, "magnetic_order": "none"}, "repeats": [{"of": "the phonons' Boltzmann equation", "report": ["Lattice thermal conductivity at 600 K: 118 W/(m K), as a mean over directions. phono3py solved the phonons' Boltzmann equation with three-phonon and isotope scattering, and FourPhonon's rates of four-phonon scattering. The force constants were fitted to the forces of VASP's r²SCAN+rVV10 in 96 randomly displaced supercells, with Born charges found by perturbation theory in our DFT code with r²SCAN. VASP repeated the displaced supercells, on our DFT code's structure, and its restoring forces differ by 0.6%. The whole fit was made again, to its forces alone.", "It is 175 in the plane of a and b, and 3.06 along c. Across weak bonds the value is the least sure: in three layered crystals, other random supercells moved it by 11 to 24%, and the ratio of the best direction to the worst by up to 37%.", "The heat capacity is 3.30 MJ/(m³ K). In displacements as large as classical thermal motion's, the cubic forces are 15% of the harmonic ones. The strongest bonds set that figure, which says little of a loosely held atom. Over all the modes, most of which carry little heat, the phonons' widths are on average 0.5% of their frequencies. Four-phonon collisions make 9% of the scattering of those that carry the heat.", "Half of the heat is carried by phonons below 143 cm⁻¹, and nine tenths below 217, in a spectrum that reaches 647 and whose widest gap runs from 291 to 448. Half is carried by free paths of over 140 nm, in modes that hold 5.3% of the heat capacity. Half is carried by phonons that are faster than 4.0 km/s, and half by those that live longer than 27 ps. These medians follow whichever modes still carry the heat, so more scattering can raise them. Those figures are of the mean over directions. In the worst one, half of the heat is carried by modes that hold 0.68% of the heat capacity, and the carriers' velocities have a median component that way of 0.85 km/s, and their lifetimes a median of 27 ps. In the best, those are 3.3%, 3.5 km/s and 27 ps.", "It would be 19% higher without four-phonon scattering, 2% higher with one isotope of each element, and 21% lower by relaxation times, which treat every collision as resisting the flow. Tunnelling between modes gives under 0.5% of it. Our own correction for the longest sound waves, which phono3py's mesh samples poorly, gives 2% of it. In grains of 100 nm, whose walls scatter every phonon, it is 51.8 W/(m K), or 44% as much.", "Any Born charges are our DFT code's, and the same programs solved the Boltzmann equation for both."], "run_times": {"this_calculation": ["phono3py and FourPhonon, phonon Boltzmann transport with three-phonon scattering and randomly sampled four-phonon processes, after a fit of force constants to given forces (3 atoms, 5,415 three-phonon q-points): 4.1 min on 16 vCPUs (AMD EPYC)."]}}], "notes_on_the_results": {"notes": ["The conductivity would be 19% higher without four-phonon scattering, and 21% lower in the relaxation-time approximation.", "Our own correction for the longest sound waves, which phono3py's mesh samples poorly, gives 2% of the conductivity.", "By the fitted force constants, the lowest optical mode at Γ is 525 cm⁻¹, moving the atoms mostly along c, with 100% of its kinetic energy on O; and the lowest mode of the waves that double the cell, at A, is 42 cm⁻¹, moving the atoms mostly perpendicular to c, with 87% of its kinetic energy on Pt and 13% on O. A mode can be low because its atoms are heavy, so these shares needn't show which atom is held most loosely.", "A separate calculation of its harmonic spectrum, by frozen waves, found no imaginary mode at its own wavevectors.", "The remaining notes are on the crystal's structure and ground state.", "The crystal lies 69 meV per atom above another structure of this formula, a measured one (COD 1530633) in space group Pnnm."]}, "run_times": {"this_property": ["Our DFT code, r²SCAN+rVV10 single point, 66 runs: from 5 s (18 atoms, 24 k-points) to 20 s (30 atoms, 18 k-points) on 4 vCPUs (AMD EPYC), summing to 15 min.", "Our DFT code, r²SCAN+rVV10 single point, 34 runs: from 5 s (27 atoms, 24 k-points) to 16 s (30 atoms, 60 k-points) on 16 vCPUs (AMD EPYC), summing to 4.8 min.", "Our DFT code, r²SCAN DFPT permittivity and Born charges with their ground state (3 atoms, 525 k-points, further k-points of its own for the field's response): 11 s on 4 vCPUs (AMD EPYC).", "phono3py and FourPhonon, phonon Boltzmann transport with three-phonon scattering and randomly sampled four-phonon processes, after a fit of force constants to given forces (3 atoms, 5,415 three-phonon q-points): 6.4 min on 16 vCPUs (AMD EPYC)."]}}